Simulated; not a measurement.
{"formula": "Ba6PdPt2Au", "space_group": "R3", "property": "Bader charges", "method": {"name": "r²SCAN, with Bader's analysis of the density", "program": "our DFT code", "known_error": "In our tests on over 100 crystals, our DFT code's and VASP's mean charges of an element differed by 0.01 e in the median, and by about 0.3 e at most, in perchlorates, where our DFT code's match a calculation with all the electrons."}, "notes": ["A Bader charge is not an oxidation state: in a salt it's usually smaller, and in an alloy it also counts how the atoms share the space.", "Our own script averages the atoms' charges, and gives any maximum of the density on a bond between two like atoms of a non-metal or metalloid to those atoms.", "Electrons between the atoms, as in an electride, count as an atom's unless the density has a maximum there.", "The values leave out spin–orbit coupling."], "structure": {"cell": {"a": 7.908, "c": 22.407}, "sites": [["Ba", "9b", 0.0052, 0.3486, 0], ["Ba", "9b", 0.0114, 0.6474, 0.5026], ["Pd", "3a", 0, 0, 0.9258], ["Pt", "3a", 0, 0, 0.2488], ["Pt", "3a", 0, 0, 0.7465], ["Au", "3a", 0, 0, 0.4272]], "relaxed_in": "r²SCAN", "starting_structure": "a calculated one from the Alexandria database"}, "values": {"mean_charges_e": {"Ba": 1.08, "Pd": -1.56, "Pt": -1.74, "Au": -1.41}, "mean_basin_volumes_Å3": {"Ba": 36.7, "Pd": 44.8, "Pt": 45.7, "Au": 48.2}}, "ground_state": {"method": "r²SCAN", "program": "our DFT code", "energy_above_hull_meV_per_atom": 51, "magnetic_order": "none"}, "run_times": {"this_property": ["Our DFT code, r²SCAN single point with Bader charges (10 atoms, 245 k-points): 21 s on 16 vCPUs (AMD EPYC)."]}}